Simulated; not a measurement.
{"series": "Permittivity and gap: perovskite SrTiO₃ with 1 M for Ti in 4 formula units, as a (110) film at 0% biaxial strain", "what_changes": "M", "about": "These values are gathered from the members' own records, and the series may have further members that aren't given here. A pair of members is compared in the methods that have both. The methods disagree on it if two put it in opposite orders, each by more than any stated margin, and it's otherwise too close to tell if one is within that margin. Signs are counted likewise. A percentage is null where the mean size is within the margin. Agreement between methods doesn't show that they're right.", "quantities": [{"quantity": "1000 over the static permittivity normal to the film", "methods_and_checks": ["DFT in VASP at 0 K, in small ordered cells, from structures that the learned potential PET-MAD proposed. Each functional has its own relaxations. A ferroelectric cell's permittivity is that of one frozen domain. So a dopant or strain that makes it more polar can lower it here, and yet raise it at room temperature, by bringing the Curie point nearer. No such permittivity has a check against measurements. Of the checks against measurements that bear on such cells, r²SCAN+rVV10 passed 2 and missed 4, as the members' records say. It missed the check of changes with doping and alloying. A doped cell is one arrangement in one shape of cell, either of which can decide the sign of a change. Undoped SrTiO₃ is slightly ferroelectric here in r²SCAN+rVV10 and PBEsol, but not in the LDA, so a change that undoes this can raise its permittivity. The real crystal isn't polar even when cold, because of its ions' quantum motion, which is left out here."], "members": [{"member": "Hf", "note": "By formal charges, its ions' shifts give a polarisation in µC/cm² of 11.2 in r²SCAN+rVV10, 14 in PBEsol and 9.3 in the LDA. Its own record lists a doubt.", "r²SCAN+rVV10": 10.7, "PBEsol": 12.1, "LDA": 6.2}, {"member": "Zr", "note": "By formal charges, its ions' shifts give a polarisation in µC/cm² of 12.9 in r²SCAN+rVV10, 15.6 in PBEsol and 11.3 in the LDA. Its own record lists a doubt.", "r²SCAN+rVV10": 12.1, "PBEsol": 13.0, "LDA": 7.5}], "agreement": {"margin": 0.3, "all methods": {"on_each_member's_sign": {"agree": 2, "disagree": 0}, "on_each_pair's_order": {"agree": 1, "disagree": 0}}, "PBEsol against r²SCAN+rVV10": {"on_each_member's_sign": {"agree": 2, "disagree": 0}, "on_each_pair's_order": {"agree": 1, "disagree": 0}, "mean_difference": 1.15, "mean_absolute_difference_as_percent_of_the_mean_size": 10.1, "mean_absolute_difference_in_changes_between_members_as_percent_of_their_mean_size": 35.7}, "LDA against r²SCAN+rVV10": {"on_each_member's_sign": {"agree": 2, "disagree": 0}, "on_each_pair's_order": {"agree": 1, "disagree": 0}, "mean_difference": -4.55, "mean_absolute_difference_as_percent_of_the_mean_size": 39.9, "mean_absolute_difference_in_changes_between_members_as_percent_of_their_mean_size": 7.1}}}, {"quantity": "1000 over the mean static permittivity", "methods_and_checks": ["DFT in VASP at 0 K, in small ordered cells, from structures that the learned potential PET-MAD proposed. Each functional has its own relaxations. A ferroelectric cell's permittivity is that of one frozen domain. So a dopant or strain that makes it more polar can lower it here, and yet raise it at room temperature, by bringing the Curie point nearer. No such permittivity has a check against measurements. Of the checks against measurements that bear on such cells, r²SCAN+rVV10 passed 2 and missed 4, as the members' records say. It missed the check of changes with doping and alloying. A doped cell is one arrangement in one shape of cell, either of which can decide the sign of a change. Undoped SrTiO₃ is slightly ferroelectric here in r²SCAN+rVV10 and PBEsol, but not in the LDA, so a change that undoes this can raise its permittivity. The real crystal isn't polar even when cold, because of its ions' quantum motion, which is left out here."], "members": [{"member": "Hf", "note": "By formal charges, its ions' shifts give a polarisation in µC/cm² of 11.2 in r²SCAN+rVV10, 14 in PBEsol and 9.3 in the LDA. Its own record lists a doubt.", "r²SCAN+rVV10": 11.0, "PBEsol": 12.7, "LDA": 7.7}, {"member": "Zr", "note": "By formal charges, its ions' shifts give a polarisation in µC/cm² of 12.9 in r²SCAN+rVV10, 15.6 in PBEsol and 11.3 in the LDA. Its own record lists a doubt.", "r²SCAN+rVV10": 12.4, "PBEsol": 13.5, "LDA": 9.4}], "agreement": {"margin": 0.3, "all methods": {"on_each_member's_sign": {"agree": 2, "disagree": 0}, "on_each_pair's_order": {"agree": 1, "disagree": 0}}, "PBEsol against r²SCAN+rVV10": {"on_each_member's_sign": {"agree": 2, "disagree": 0}, "on_each_pair's_order": {"agree": 1, "disagree": 0}, "mean_difference": 1.4, "mean_absolute_difference_as_percent_of_the_mean_size": 12.0, "mean_absolute_difference_in_changes_between_members_as_percent_of_their_mean_size": 42.9}, "LDA against r²SCAN+rVV10": {"on_each_member's_sign": {"agree": 2, "disagree": 0}, "on_each_pair's_order": {"agree": 1, "disagree": 0}, "mean_difference": -3.15, "mean_absolute_difference_as_percent_of_the_mean_size": 26.9, "mean_absolute_difference_in_changes_between_members_as_percent_of_their_mean_size": 21.4}}}, {"quantity": "the permittivity between fields of ±1 MV/cm normal to the film", "methods_and_checks": ["DFT in VASP at 0 K, in small ordered cells, from structures that the learned potential PET-MAD proposed. Each functional has its own relaxations. Of the checks against measurements that bear on such cells, r²SCAN+rVV10 passed none and missed 1, as the members' records say. A doped cell is one arrangement in one shape of cell, either of which can decide the sign of a change."], "members": [{"member": "Hf", "note": "The field switches it in every functional. Its own record lists a doubt.", "r²SCAN+rVV10": 207.0, "PBEsol": 232.0, "LDA": 208.0}, {"member": "Zr", "note": "The field switches it in every functional. Its own record lists a doubt.", "r²SCAN+rVV10": 225.0, "PBEsol": 249.0, "LDA": 218.0}], "agreement": {"margin": 6.5, "all methods": {"on_each_member's_sign": {"agree": 2, "disagree": 0}, "on_each_pair's_order": {"agree": 1, "disagree": 0}}, "PBEsol against r²SCAN+rVV10": {"on_each_member's_sign": {"agree": 2, "disagree": 0}, "on_each_pair's_order": {"agree": 1, "disagree": 0}, "mean_difference": 24.5, "mean_absolute_difference_as_percent_of_the_mean_size": 11.3, "mean_absolute_difference_in_changes_between_members_as_percent_of_their_mean_size": 5.6}, "LDA against r²SCAN+rVV10": {"on_each_member's_sign": {"agree": 2, "disagree": 0}, "on_each_pair's_order": {"agree": 1, "disagree": 0}, "mean_difference": -3.0, "mean_absolute_difference_as_percent_of_the_mean_size": 1.9, "mean_absolute_difference_in_changes_between_members_as_percent_of_their_mean_size": 44.4}}}, {"quantity": "the gap, in eV", "methods_and_checks": ["DFT in VASP at 0 K, in small ordered cells, from structures that the learned potential PET-MAD proposed. Each functional has its own relaxations, but for the hybrids and any G₀W₀, which are on the r²SCAN+rVV10 structures. Of the checks against measurements that bear on such cells, HSE06 passed 1 and missed none, as the members' records say. A doped cell is one arrangement in one shape of cell, either of which can decide the sign of a change."], "members": [{"member": "Hf", "note": "Its own record lists a doubt.", "r²SCAN+rVV10": 2.65, "PBEsol": 2.34, "LDA": 2.17, "HSE06": 3.78, "dielectric-dependent hybrid": 3.89}, {"member": "Zr", "note": "Its own record lists a doubt.", "r²SCAN+rVV10": 2.71, "PBEsol": 2.39, "LDA": 2.22, "HSE06": 3.85, "dielectric-dependent hybrid": 3.94}], "agreement": {"margin": 0.02, "all methods": {"on_each_member's_sign": {"agree": 2, "disagree": 0}, "on_each_pair's_order": {"agree": 1, "disagree": 0}}, "PBEsol against r²SCAN+rVV10": {"on_each_member's_sign": {"agree": 2, "disagree": 0}, "on_each_pair's_order": {"agree": 1, "disagree": 0}, "mean_difference": -0.315, "mean_absolute_difference_as_percent_of_the_mean_size": 11.8, "mean_absolute_difference_in_changes_between_members_as_percent_of_their_mean_size": 16.7}, "LDA against r²SCAN+rVV10": {"on_each_member's_sign": {"agree": 2, "disagree": 0}, "on_each_pair's_order": {"agree": 1, "disagree": 0}, "mean_difference": -0.485, "mean_absolute_difference_as_percent_of_the_mean_size": 18.1, "mean_absolute_difference_in_changes_between_members_as_percent_of_their_mean_size": 16.7}, "HSE06 against r²SCAN+rVV10": {"on_each_member's_sign": {"agree": 2, "disagree": 0}, "on_each_pair's_order": {"agree": 1, "disagree": 0}, "mean_difference": 1.14, "mean_absolute_difference_as_percent_of_the_mean_size": 42.4, "mean_absolute_difference_in_changes_between_members_as_percent_of_their_mean_size": 16.7}, "dielectric-dependent hybrid against r²SCAN+rVV10": {"on_each_member's_sign": {"agree": 2, "disagree": 0}, "on_each_pair's_order": {"agree": 1, "disagree": 0}, "mean_difference": 1.24, "mean_absolute_difference_as_percent_of_the_mean_size": 46.1, "mean_absolute_difference_in_changes_between_members_as_percent_of_their_mean_size": 16.7}}}]}